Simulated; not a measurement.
{"formula": "Pd2Pt4Sn", "space_group": "P1", "property": "relaxed structure and formation energy", "method": {"name": "r²SCAN", "program": "our DFT code", "known_error": "On alloys and other crystals with few anions or none in our tests, it missed measured formation enthalpies by 0.05 eV per atom and volumes by 1.5% on average. Its competing phases and elements may have used any of our builds. Put on one zero, their energies agreed within 0.13 meV per atom in nine of ten, but about one magnetic run in fifty ended in another state."}, "notes": ["A learned potential took the relaxation's first steps, and DFT finished it. No distortion of lower symmetry was looked for, except any that an order of spins or orbitals brings, so the crystal may be unstable against one.", "The values with spin–orbit coupling rest on a further run, with no atom moved. All the others leave it out. In our tests on six compounds, our DFT code and VASP differed by 0.01 eV per atom on average in the coupling's effect on the formation energy.", "The hull is built from a list of measured and predicted phases of these elements, in the same method. Most of those were relaxed by a learned potential and then loosely by DFT, which in a few left the potential's cell as it was.", "In our tests the cohesive energies of 22 transition metals missed by 0.4 eV per atom on average, and a compound carries its elements' errors in proportion.", "The states at the Fermi level are averaged over about 0.1 eV.", "A label such as Pd1 counts that element's sites, in the structure's order.", "The formation energy is relative to fcc Pd (ferromagnetic in r²SCAN, unlike the real metal; the moments lower that metal by about 10 meV per Pd atom), fcc Pt and grey Sn.", "Our list of phases has no other structure of this formula, so none was compared.", "r²SCAN puts grey tin, the reference for Sn, about 0.1 eV per atom too far below white tin, the metal (against the real difference in Mehl et al., arXiv:2010.07168). So a metal's formation energy can be about 0.1 eV too high for each Sn atom, as our fit to measured intermetallics also finds, with a wide scatter. That changes its energy above the hull only where elemental Sn is a competing phase."], "values": {"formation_energy_eV_per_atom": -0.214, "energy_above_hull_meV_per_atom": 62, "cohesive_energy_eV_per_atom": 5.1, "band_gap_eV": 0.0, "states_at_fermi_level_per_eV_per_atom": 0.95, "unenhanced_sommerfeld_coefficient_mJ_per_K2_per_mol_of_atoms": 2.24, "density_g_per_cm3": 16.71, "volume_Å3_per_atom": 15.79, "magnetic_order": "none", "formation_energy_with_spin_orbit_eV_per_atom": -0.199, "band_gap_with_spin_orbit_eV": 0.0, "states_at_fermi_level_with_spin_orbit_per_eV_per_atom": 0.88, "dimensions_of_bonding": 3, "is_polar": true, "nearest_neighbours_Å": {"Pt–Pt": 2.72, "Pd–Pd": 2.75, "Pt–Sn": 2.75, "Pd–Sn": 2.76}, "neighbours": {"Pd1": "2 Pd at 2.75 and 2.83 Å, 8 Pt at 2.79 to 2.87 Å and 2 Sn at 2.79 and 2.90 Å [anticuboctahedron]", "Pd2": "2 Sn at 2.76 and 2.84 Å, 7 Pt at 2.76 to 2.88 Å and 3 Pd (1 at 2.80, 1 at 2.83 and 1 at 2.88 Å) [anticuboctahedron]", "Pd3": "2 Sn at 2.77 and 2.78 Å, 7 Pt at 2.78 to 2.87 Å and 3 Pd (1 at 2.80, 1 at 2.83 and 1 at 2.87 Å) [anticuboctahedron]", "Pd4": "4 Pd at 2.75 to 2.88 Å, 7 Pt at 2.77 to 2.86 Å and 1 Sn at 2.78 Å [anticuboctahedron]", "Pt1": "6 Pt at 2.77 to 2.85 Å, 2 Sn at 2.79 and 2.82 Å and 4 Pd at 2.80 to 2.87 Å [anticuboctahedron]", "Pt2 and Pt5": "7 Pt at 2.72 to 2.88 Å, 2 Sn at 2.79 to 2.94 Å and 3 Pd at 2.76 to 2.86 Å [anticuboctahedron]", "Pt3": "2 Sn at 2.76 and 2.84 Å, 5 Pt at 2.77 to 2.87 Å and 5 Pd at 2.78 to 2.87 Å [anticuboctahedron]", "Pt4": "2 Sn at 2.75 and 2.85 Å, 4 Pd at 2.77 to 2.88 Å and 6 Pt at 2.79 to 2.90 Å [anticuboctahedron]", "Pt6": "6 Pt at 2.77 to 2.85 Å, 3 Pd (1 at 2.77, 1 at 2.80 and 1 at 2.86 Å) and 3 Sn (1 at 2.81, 1 at 2.83 and 1 at 2.89 Å) [anticuboctahedron]", "Pt7": "8 Pt at 2.72 to 2.90 Å, 3 Pd (1 at 2.79 and 2 at 2.80 Å) and 1 Sn at 2.82 Å [anticuboctahedron]", "Pt8": "5 Pt at 2.75 to 2.86 Å, 4 Pd at 2.79 to 2.83 Å and 3 Sn (2 at 2.83 and 1 at 2.89 Å) [anticuboctahedron]", "Sn1": "3 Pd (1 at 2.76, 1 at 2.78 and 1 at 2.90 Å) and 9 Pt at 2.76 to 2.89 Å [anticuboctahedron]", "Sn2": "8 Pt at 2.75 to 2.94 Å and 4 Pd at 2.77 to 2.84 Å [anticuboctahedron]"}, "shortest_distances_of_other_pairs_Å": {"Sn–Sn": 3.99}, "lowest_mixture_of_other_formulas": [{"formula": "Pd2Pt6Sn", "space_group": "P4_2/mnm", "share_of_atoms": 0.771, "formation_energy_eV_per_atom": -0.215, "structure_is_from": "Alexandria"}, {"formula": "Pd2PtSn", "space_group": "P4/mmm", "share_of_atoms": 0.229, "formation_energy_eV_per_atom": -0.481, "structure_is_from": "Alexandria"}], "energy_above_that_mixture_meV_per_atom": 62}, "structure": {"cell": {"a": 5.488, "b": 6.663, "c": 7.316, "alpha": 63.34, "beta": 69.04, "gamma": 73.87}, "sites": [["Pd", "1a", 0, 0, 0], ["Pd", "1a", 0.0873, 0.377, 0.0377], ["Pd", "1a", 0.3743, 0.5239, 0.6092], ["Pd", "1a", 0.8576, 0.4266, 0.7198], ["Pt", "1a", 0.147, 0.5689, 0.2923], ["Pt", "1a", 0.2903, 0.1403, 0.5745], ["Pt", "1a", 0.5149, 0.093, 0.8926], ["Pt", "1a", 0.5751, 0.2864, 0.1444], ["Pt", "1a", 0.6667, 0.6573, 0.1856], ["Pt", "1a", 0.7228, 0.8551, 0.4307], ["Pt", "1a", 0.8037, 0.2372, 0.4653], ["Pt", "1a", 0.9415, 0.8115, 0.7482], ["Sn", "1a", 0.2373, 0.9514, 0.3169], ["Sn", "1a", 0.4271, 0.709, 0.863]], "relaxed_in": "r²SCAN", "before_relaxation": {"source": "a calculated one from the Alexandria database", "space_group": "P1", "cell": {"a": 5.531, "b": 6.726, "c": 7.365, "alpha": 63.4, "beta": 69.13, "gamma": 73.98}, "sites": [["Pd", "1a", 0, 0, 0], ["Pd", "1a", 0.0887, 0.3765, 0.0372], ["Pd", "1a", 0.3758, 0.523, 0.608], ["Pd", "1a", 0.8582, 0.4265, 0.7199], ["Pt", "1a", 0.1473, 0.568, 0.2923], ["Pt", "1a", 0.29, 0.1407, 0.5747], ["Pt", "1a", 0.5167, 0.0931, 0.8918], ["Pt", "1a", 0.5763, 0.2855, 0.1456], ["Pt", "1a", 0.6683, 0.6569, 0.1847], ["Pt", "1a", 0.7234, 0.8542, 0.4309], ["Pt", "1a", 0.8047, 0.2362, 0.4651], ["Pt", "1a", 0.9418, 0.811, 0.7484], ["Sn", "1a", 0.2384, 0.9507, 0.3166], ["Sn", "1a", 0.4269, 0.7087, 0.8631]]}}, "notes_on_the_results": {"notes": ["No lower state came from starting with parallel or opposed spins."]}, "run_times": {"relaxation_and_ground_state": ["The learned potential PET-MAD, first guess at the structure, which DFT may not use (14 atoms): 12 s on 4 vCPUs (AMD EPYC).", "Our DFT code, r²SCAN single point (14 atoms, 45 k-points, spin-polarised): 2.0 min on 4 vCPUs (Intel Xeon).", "Our DFT code, r²SCAN single point, 23 runs (14 atoms): from 29 s (175 k-points, light settings) to 1.7 min (175 k-points, spin-polarised, light settings) on 16 vCPUs (Intel Xeon), summing to 23 min.", "Our DFT code, r²SCAN relaxation (14 atoms, 175 k-points, 5 steps): 99 s on 16 vCPUs (Intel Xeon).", "Our DFT code, r²SCAN single point with band energies (14 atoms, 240 k-points, bands at 535 k-points): 97 s on 16 vCPUs (Intel Xeon).", "Our DFT code, r²SCAN single point with density of states (14 atoms, 96 k-points, 768-point k-mesh for the density of states): 57 s on 16 vCPUs (Intel Xeon).", "Our DFT code, r²SCAN+SOC single point with density of states (14 atoms, 96 k-points, 768-point k-mesh for the density of states): 4.2 min on 16 vCPUs (Intel Xeon).", "Together these used 8.6 vCPU-hours."]}}